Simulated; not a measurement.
{"formula": "C8H10K2O10", "space_group": "P2_1/c", "property": "electric field gradients and quadrupole couplings", "method": {"name": "r²SCAN+rVV10", "program": "dft", "known_error": "In our tests on 74 crystals, 83 quadrupole couplings of various elements lay typically 10% from the measured ones, and within 25% four times in five, though small ones can be far off."}, "notes": ["The gradients are for atoms at rest. Vzz is the tensor's principal value of largest size. A coupling is the size of eQVzz/h, for the isotope's tabulated quadrupole moment Q (Stone, IAEA, INDC(NDS)-0833, 2021). A site's number counts its element's sites in the structure's order.", "Our tests had no ²H. Where water or a CH₃, NH₃ or NH₄ group turns, a measured coupling is an average, and can be far smaller.", "The remaining notes are on the crystal's structure and ground state.", "The gap in r²SCAN+rVV10 is typically 20 to 30% too narrow, by our tests."], "caution": "Some of these results are doubtful; see the notes after them.", "values": {"sites": {"K": {"Vzz_1e21_V_per_m2": 2.05, "asymmetry": 0.68, "Vzz_axis": "at 70° to its shortest bond (to O)", "isotope": "39K", "quadrupole_coupling_size_MHz": 2.99, "highest_NQR_line_MHz": 1.61}, "H1": {"Vzz_1e21_V_per_m2": 2.77, "asymmetry": 0.02, "isotope": "2H", "quadrupole_coupling_size_MHz": 0.192, "highest_NQR_line_MHz": 0.145}, "H2": {"Vzz_1e21_V_per_m2": 2.66, "asymmetry": 0.01, "isotope": "2H", "quadrupole_coupling_size_MHz": 0.184, "highest_NQR_line_MHz": 0.138}, "H3": {"Vzz_1e21_V_per_m2": 1.19, "asymmetry": 0.3, "isotope": "2H", "quadrupole_coupling_size_MHz": 0.082, "highest_NQR_line_MHz": 0.068}, "H4": {"Vzz_1e21_V_per_m2": 3.76, "asymmetry": 0.12, "isotope": "2H", "quadrupole_coupling_size_MHz": 0.26, "highest_NQR_line_MHz": 0.203}, "H5": {"Vzz_1e21_V_per_m2": 3.59, "asymmetry": 0.13, "isotope": "2H", "quadrupole_coupling_size_MHz": 0.248, "highest_NQR_line_MHz": 0.194}, "C1": {"Vzz_1e21_V_per_m2": -1.13, "asymmetry": 0.84}, "C2": {"Vzz_1e21_V_per_m2": 3.86, "asymmetry": 0.41}, "C3": {"Vzz_1e21_V_per_m2": -1.2, "asymmetry": 0.52}, "C4": {"Vzz_1e21_V_per_m2": 3.95, "asymmetry": 0.71}, "O1": {"Vzz_1e21_V_per_m2": -13.5, "asymmetry": 0.31, "isotope": "17O", "quadrupole_coupling_size_MHz": 8.35, "highest_NQR_line_MHz": 2.46}, "O2": {"Vzz_1e21_V_per_m2": -10.7, "asymmetry": 0.95, "isotope": "17O", "quadrupole_coupling_size_MHz": 6.62, "highest_NQR_line_MHz": 1.77}, "O3": {"Vzz_1e21_V_per_m2": -14.1, "asymmetry": 0.2, "isotope": "17O", "quadrupole_coupling_size_MHz": 8.74, "highest_NQR_line_MHz": 2.6}, "O4": {"Vzz_1e21_V_per_m2": -13.8, "asymmetry": 0.86, "isotope": "17O", "quadrupole_coupling_size_MHz": 8.52, "highest_NQR_line_MHz": 2.3}, "O5": {"Vzz_1e21_V_per_m2": 11.8, "asymmetry": 0.11, "isotope": "17O", "quadrupole_coupling_size_MHz": 7.33, "highest_NQR_line_MHz": 2.19}}}, "structure": {"cell": {"a": 6.106, "b": 15.3, "c": 7.574, "beta": 125.58}, "sites": [["K", "4e", 0.0025, 0.2078, 0.456], ["H", "4e", 0.1336, 0.0669, 0.2616], ["H", "4e", 0.3096, 0.0575, 0.0555], ["H", "4e", 0.3517, 0.0209, 0.6324], ["H", "4e", 0.4865, 0.1616, 0.384], ["H", "4e", 0.4748, 0.2609, 0.4214], ["C", "4e", 0.084, 0.0049, 0.176], ["C", "4e", 0.1524, 0.5727, 0.8235], ["C", "4e", 0.2008, 0.5023, 0.5381], ["C", "4e", 0.3788, 0.5802, 0.5881], ["O", "4e", 0.079, 0.6462, 0.7396], ["O", "4e", 0.291, 0.5612, 0.0296], ["O", "4e", 0.3161, 0.6405, 0.4604], ["O", "4e", 0.3631, 0.2107, 0.3375], ["O", "4e", 0.3894, 0.0799, 0.7199]], "relaxed_in": "r²SCAN+rVV10", "starting_structure": "a measured one from the Crystallography Open Database"}, "ground_state": {"method": "r²SCAN+rVV10", "program": "dft", "energy_above_hull_meV_per_atom": 117, "magnetic_order": "none"}, "notes_on_the_results": {"notes": ["Where the asymmetry is near 1, Vzz's sign and axis say little."]}, "run_times": {"this_property": ["r²SCAN+rVV10 single point with electric field gradients (60 atoms, 72 k-points): 22 s on 16 vCPUs (AMD EPYC)."]}}